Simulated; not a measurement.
{"formula": "MgAl2O4", "space_group": "Cmcm", "property": "point defect", "of": {"defect": "Be on Al's site"}, "method": {"name": "r²SCAN supercell at one k-point, searched from several starting structures in PBEsol, corrected for its size, and set against HSE06's band edges", "program": "VASP 6.6.1, with our DFT code for the band edges and the permittivity, and pydefect 0.10.1 for the correction", "known_error": "Twenty-four acceptors' levels were 0.26 eV from measured ones on average, and mostly too deep, and localised holes were up to 0.8 eV too deep; formation energies were 0.5 eV off for Schottky and Frenkel pairs, nearly all in halides, and a like calculation of neutral oxygen vacancies was 0.8 eV off."}, "notes": ["Charges from +1 to −1 were calculated, in a supercell of 112 atoms whose images lie 10.7 Å apart. There, at one mean-value k-point, away from Γ, VASP relaxed eight defect structures with PBEsol, and then, with r²SCAN, the best at each charge that the defect held. A relaxation stops, often at its first step in the second functional, once it is predicted to gain under 4 meV more in the first or 8 meV in the second, and that gain is counted. One that runs out of steps may have up to 50 meV left. The size correction (after Kumagai and Oba) uses a static permittivity of 11.5 to 18.4 by axis.", "The remaining notes are on the crystal's structure and ground state.", "The gap in r²SCAN is typically 20 to 30% too narrow, by our tests."], "caution": "Some of these results are doubtful; see the notes after them.", "structure": {"cell": {"a": 2.775, "b": 9.17, "c": 9.372}, "sites": [["Mg", "4c", 0, 0.1113, 0.25], ["Al", "8f", 0, 0.3656, 0.0731], ["O", "4a", 0, 0, 0], ["O", "4c", 0, 0.4518, 0.25], ["O", "8f", 0, 0.2699, 0.6101]], "relaxed_in": "r²SCAN", "starting_structure": "a calculated one from the Open Quantum Materials Database"}, "values": {"host_band_gap_eV": 7.12, "stable_charges": [0, -1], "further_charges_may_be_stable": true, "transition_levels": [{"charges": "0/-1", "above_valence_band_eV": 1.88, "below_conduction_band_eV": 5.24, "kind": "hole localised at the defect"}], "formation_energy_with_fermi_level_at_valence_band_top_eV": {"+1": 3.25, "0": 2.79, "-1": 4.67}, "formation_energy_with_fermi_level_in_mid_gap_eV": 1.11, "growth_for_these_energies": {"favours_the_defect": "most", "chemical_potentials_from_elements_at_0_K_eV": {"Be": -5.95, "Al": -6.62}, "in_equilibrium_with": ["the phases into which the crystal would decompose, in its place", "O₂ gas at 1000 K and 1 bar", "solid MgO from the Materials Project", "solid Mg₃BeAl₈O₁₆ from the Materials Project"]}, "unpaired_electrons": {"0": 1, "-1": 0}, "capture_of_a_carrier": {"charge_before": 0, "captures": "electron", "zero_phonon_line_eV": 5.24, "relaxation_energy_eV": 1.5, "mean_phonon_energy_meV": 80, "huang_rhys_factor": 18.7, "classical_barrier_to_nonradiative_capture_eV": 2.33, "emission_peak_if_radiative_eV": 3.74, "emission_width_at_300_K_eV": 0.86}}, "ground_state": {"method": "r²SCAN", "program": "our DFT code", "energy_above_hull_meV_per_atom": 97, "magnetic_order": "none"}, "notes_on_the_results": {"notes": ["Aligned by the mean electrostatic potential, HSE06's valence-band top lies 0.93 eV below r²SCAN's, and its conduction-band bottom 0.04 eV above r²SCAN's, whose gap is 6.15 eV with the supercell's settings. Unless it is said below, a deep level stays put while those edges move, so its depth changes by that edge's shift.", "At the level (0/−1) the hole is localised on a single O (one with 2 Al and 2 Mg neighbours). Its energy is taken from the orbital that it empties, in the distorted cell with that orbital filled, since r²SCAN would spread it out, and moves with the valence-band top from r²SCAN to HSE06. It isn't known whether the defect can turn positive, since no starting structure put a second hole into the first one's distortion.", "At a charge of −1, it has 3 O at 1.64 to 1.69 Å, where Al had 6 O at 1.84 to 1.98 Å (of which 3 O are now 2.14 to 2.36 Å away), and lies 0.4 Å off the site. At a charge of 0 the defect has the localised hole. 73% of its orbital is on one O, with 10% on another O nearby. The first O's 2 bonds to Al, of 1.85 Å, lengthen by 0.07 Å, and its 2 bonds to Mg, of 2.14 Å, lengthen by 0.05 Å.", "At a charge of +1 it or the atoms near it can rearrange, but the best such structure that was found misses being stable by 0.46 eV where it comes nearest: it has 4 O at 1.61 to 1.69 Å, where Al had 6 O at 1.84 to 1.98 Å (of which 2 O are now 2.30 to 2.60 Å away), and lies 0.6 Å off the site, and one O atom has moved 1.2 Å towards the defect's site.", "These energies put the crystal 55 meV per atom above its competing phases of other formulas, so it is taken as level with them, which narrows the chemical potentials' range or fixes them.", "At a charge of 0 the defect can capture an electron from the conduction-band bottom, which frees 5.24 eV. The atoms then move, by 1.8 amu^½ Å in mass-weighted distance, and give 1.50 eV to phonons, so the emission peaks at 3.74 eV. Of that relaxation, 0.48 eV is the correction for the cell's size, mostly for the ions' polarisation beyond it. The motion and its forces are only those within the cell. By the forces that set off that motion, the phonons' mean energy is 80 meV, and so the Huang–Rhys factor is 19. That makes the band 0.82 eV wide at half its height in the cold, and 0.86 eV at 300 K. The two states' parabolas cross 2.3 eV up, which is the classical barrier to capture without light. Any error in HSE06's gap passes into these energies. Stiff modes rule the phonons' mean energy, so the Huang–Rhys factor is a lower bound. In our tests in GaN, this method's emission peaks were 0.15 to 0.9 eV too low.", "By this method a hole also traps itself in the perfect crystal, by 0.88 eV, so no more than the rest of its depth binds it to the defect.", "O₂ is taken as no richer than at 1000 K and 1 bar, and all else is at 0 K. With the Fermi level less than 2.45 eV below the conduction-band bottom its energy is below zero, so it would form until it had pushed the Fermi level back. No growth is in equilibrium with so unstable a crystal. Its own atoms' chemical potentials are on average 0.06 eV higher than those that are used, and one element's may be several times that, which would shift the formation energies, but not the levels.", "Only the nearest neighbours are listed, so longer bonds may be left out. HSE06 often makes so wide a gap too narrow, by a few tenths of an eV or, in the widest, by over 2 eV, so levels may lie further from one edge or both than is given, and one just inside the true gap may be missed. The edges' error also passes into the formation energies of charged states, and of those with a shallow or localised carrier.", "The remaining notes are on the crystal's structure and ground state.", "The crystal lies 97 meV per atom above another structure of this formula, a measured one (COD 9005807) in space group Fd-3m."]}, "run_times": {"this_property": ["Our DFT code, r²SCAN single point (14 atoms, 80 k-points): 6 s on 4 vCPUs (AMD EPYC).", "Our DFT code, HSE06 single point with band energies (14 atoms, 40 k-points, bands at 3 k-points): 22 s on 16 vCPUs (AMD EPYC).", "Our DFT code, r²SCAN single point with band energies (14 atoms, 225 k-points, bands at 4 k-points): 14 s on 4 vCPUs (Intel Xeon).", "Our DFT code, r²SCAN DFPT Γ-point phonons, permittivity and Born charges with their ground state (14 atoms, 80 k-points, further k-points of its own for the field's response): 14 s on 16 vCPUs (AMD EPYC).", "pydefect, finite-size charge corrections, 14 runs: 2 s each on 4 vCPUs (Intel Xeon), summing to 28 s.", "Its runs, timed or not, include those on the perfect crystal, and any on an element, but not those behind its hull of competing phases."]}}